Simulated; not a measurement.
{"formula": "Fe3Al", "space_group": "Fm-3m", "property": "the elastic constants, and the bulk, shear and Young's moduli", "method": {"name": "small strains, starting from the crystal as relaxed in r²SCAN", "program": "our DFT code", "run_in": "r²SCAN", "as_run": ["Our DFT code strained the relaxed crystal, in r²SCAN."], "in_general": "The cell is strained slightly along each independent direction, its atoms are relaxed, and the elastic constants are read from the stresses, in the ground state's own method and magnetic order. The moduli are Hill's means for a dense polycrystal at 0 K. They say how a perfect crystal gives at first, and nothing of when it yields or breaks. Our DFT code, VASP or ABINIT gives the forces and stresses, and our own scripts fit the constants to them. Outside our DFT code they also relax the atoms, and they correct VASP's stress for its cutoff."}, "notes": ["Our DFT code strained the relaxed crystal, in r²SCAN."], "caution": "Some of these results are doubtful; see the notes after them.", "structure": {"cell": {"a": 5.785}, "sites": [["Fe", "4a", 0, 0, 0], ["Fe", "8c", 0.25, 0.25, 0.25], ["Al", "4b", 0.5, 0.5, 0.5]], "relaxed_in": "r²SCAN", "starting_structure": "a calculated one from the Materials Project"}, "values": {"bulk_modulus_in_GPa": null, "shear_modulus_in_GPa": null, "Young's_modulus_in_GPa": null}, "notes_on_the_results": {"notes": ["Stiffness: no reliable result. A strained cell lies 1.6 meV per atom lower than it would if its stress were linear in the strain, so the stresses give no reliable elastic constants. That can happen where a strain lets an open shell's orbitals or spins settle into another state, or where the crystal is near an instability.", "A linear fit to the stresses all the same gives, in GPa, C₁₁ = 38.4, C₁₂ = 209, C₄₄ = 91.4 (atoms relaxed under strains of about 2%). By those the crystal would be mechanically unstable. These numbers may be far off, and don't count as results."]}, "run_times": {"this_calculation": ["Our DFT code, r²SCAN relaxation in a fixed cell for the elastic constants, 2 runs (4 atoms, 18×18×18 k-mesh, spin-polarised, 3 steps): 54 to 59 s each on 16 vCPUs (AMD EPYC).", "Our DFT code, r²SCAN relaxation in a fixed cell for the elastic constants (4 atoms, 18×18×18 k-mesh, spin-polarised, 1 step): 66 s on 4 vCPUs (Intel Xeon).", "Together these used 35 vCPU-minutes."]}}